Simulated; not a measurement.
{"formula": "NdCr2B6", "space_group": "Immm", "property": "altermagnetism and spin splitting", "method": {"name": "r²SCAN", "program": "our DFT code", "known_error": "Its classing of a given order agreed with a second analysis for all 137 antiferromagnets in our tests, so it is as sure as the calculated order and structure."}, "notes": ["The class leaves out the moments of the 4f electrons that are held in the core, and so holds only while those have no order of their own.", "The remaining notes are on the crystal's structure and ground state.", "Nd is calculated as trivalent, with its 4f electrons held in the core, so their moment and levels are left out. Its PAW file is pslibrary's, regenerated with an added f projector that was set by agreement with VASP.", "r²SCAN puts the magnetic metals Cr, Fe and Co too low in energy beside many of their compounds, so one that has been made can seem unstable, most of all where that element is among its competing phases.", "r²SCAN can give a metal moments that are too large, or that the real one lacks, and can choose the wrong order."], "values": {"is_altermagnet_without_4f_moments": false, "largest_spin_moment_within_a_sphere_without_4f_moments_μB": 1.13}, "structure": {"cell": {"a": 3.117, "b": 6.612, "c": 8.316}, "sites": [["Nd", "2a", 0, 0, 0], ["Cr", "4j", 0.5, 0, 0.3453], ["B", "4h", 0, 0.1383, 0.5], ["B", "8l", 0, 0.2344, 0.3024]], "relaxed_in": "r²SCAN", "starting_structure": "a calculated one from the Materials Project"}, "ground_state": {"method": "r²SCAN", "program": "our DFT code", "energy_above_hull_meV_per_atom": 21, "magnetic_order_without_4f_moments": "antiferromagnetic"}, "notes_on_the_results": {"notes": ["In the calculated order, spins are opposed in all of the Cr–Cr pairs at 2.57 Å and in all at 3.12 Å. The real crystal's pattern can be another.", "It isn't an altermagnet, since a translation takes one spin's atoms to the other's, which makes the two spins' bands the same at every k-point. None of the orders that were searched is one."]}}